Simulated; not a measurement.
{"formula": "PuBr3", "space_group": "C2/m", "property": "orbital make-up of the electronic states", "method": {"name": "r²SCAN+rVV10, with Löwdin's projections of the states", "program": "our DFT code", "known_error": "In our tests on 61 crystals, our DFT code and VASP agreed within 0.05 eV on a centre and 1 point on a share nine times in ten, but another choice of orbitals often changes a share by 10 to 60% of itself, and typically moves a centre by 0.1 eV, or by 0.3 for an early metal's d and 0.7 for a metal's p."}, "notes": ["Our DFT code projects the states on free atoms' orbitals, made orthogonal by Löwdin's method, and our own script averages over energy, so counts and shares are approximate.", "A shell's centre is the mean energy of the middle 80% of its filled states, over all its element's atoms, and its marks are the means around their 10% and 90% points. Its count includes its share of the bonds, so a formally empty shell has one too.", "Energies are from the valence-band top, and states are counted down to −12 eV, or −17 for Pu 6d and Br 4p. A shell may have gaps between its marks, so its centre is a mean and needn't be a level. Weight in a distant band can pull a mark far out, and the centre too.", "In reality the 5f states of Pu are much changed by spin–orbit coupling and by correlation, which are left out, so their figures are only a rough guide.", "The shares of the highest filled and the lowest empty state are means over any states that are degenerate with them. Those within 0.3 eV can differ, since a flatter band nearby can outweigh that state.", "The rest of the states lies in shells that aren't named, such as most elements' outer s, or in no orbital, as between the atoms. Most metals' empty p shells aren't projected on, so their neighbours' counts and shares take in part of that weight.", "The d shell of Pu is wide enough to take in part of the neighbours' states, so its weight in the filled states can be too high.", "These states are calculated without spin–orbit coupling, which would split Br 4p.", "The remaining notes are on the crystal's structure and ground state.", "A partly filled 5f shell has several states in r²SCAN, and a calculation can end in one that is up to 0.1 eV per atom above the lowest, with another gap and another ranking of the magnetic orders.", "r²SCAN puts the filled 5f levels of plutonium too high and the empty ones too low, so the real gap may be much wider than r²SCAN's, as it was by 1.5 to 2 eV in our tests of three dioxides.", "r²SCAN+rVV10 can choose the wrong magnetic order, or give one to a crystal that really has none."], "caution": "The crystal's structure or ground state is in some doubt; see the notes after the results.", "structure": {"cell": {"a": 12.681, "b": 4.083, "c": 9.132, "beta": 90.47}, "sites": [["Pu", "4i", 0.2405, 0, 0.2483], ["Br", "4i", 0.1454, 0, 0.5661], ["Br", "4i", 0.1461, 0, 0.9335], ["Br", "4i", 0.4211, 0, 0.7497]], "relaxed_in": "r²SCAN+rVV10", "starting_structure": "a calculated one from the Materials Project"}, "values": {"filled_shells": {"Pu 6d": {"electrons_per_atom": 1.9, "centre_eV": null, "lower_mark_eV": null, "upper_mark_eV": -2.2}, "Pu 5f": {"electrons_per_atom": 5.2, "centre_eV": -0.91, "lower_mark_eV": -2.3, "upper_mark_eV": -0.2}, "Br 4p": {"electrons_per_atom": 5.2, "centre_eV": -2.95, "lower_mark_eV": -4.4, "upper_mark_eV": -1.7}}, "shares_within_0.3_eV_of_the_valence_band_top_percent": {"Pu 5f": 89, "Br 4p": 9, "Pu 6d": 1, "the rest": 1}, "shares_within_0.3_eV_of_the_conduction_band_bottom_percent": {"Pu 5f": 92, "Br 4p": 6, "Pu 6d": 1, "the rest": 1}, "shares_of_the_highest_filled_state_percent": {"Pu 5f": 79, "Br 4p": 18, "Pu 6d": 1, "the rest": 1}, "shares_of_the_lowest_empty_state_percent": {"Pu 5f": 97, "Pu 6d": 1, "Br 4p": 1}, "other_spins_edge_below_the_valence_band_top_eV": 1.09, "other_spins_edge_above_the_conduction_band_bottom_eV": 1.72, "top_and_bottom_have_opposite_spins": false}, "ground_state": {"method": "r²SCAN+rVV10", "program": "our DFT code", "energy_above_hull_meV_per_atom": 0, "magnetic_order": "ferromagnetic", "kind_of_order_is_decided_in_this_method": false}, "notes_on_the_results": {"notes": ["Part of Pu 6d lies far down, among the s bands, which pull its lower mark down to −15.1 eV, and can pull its centre too, which comes out at −5.55 eV, so neither is given as a value.", "The remaining notes are on the crystal's structure and ground state.", "The ground state's moments on plutonium are the spins alone, without the orbital moments that spin–orbit coupling brings. The real moments on plutonium, and their order, may be quite different, or they may vanish.", "The magnetic order is undecided, since the lowest states are too close to rank with confidence.", "The gap depends on the order: in r²SCAN+rVV10 and on the same k-points, another state, with opposed spins and no net moment, has a gap that is 0.05 eV wider."]}, "run_times": {"this_property": ["Our DFT code, r²SCAN+rVV10 single point with density of states (8 atoms, 256 k-points, 1,176-point k-mesh for the density of states, spin-polarised): 92 s on 16 vCPUs (AMD EPYC)."]}}